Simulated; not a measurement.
{"formula": "UFe5Sn", "space_group": "Pnma", "property": "magnetic ground state among collinear orders", "method": {"name": "r²SCAN", "program": "dft", "known_error": "On compounds of Ce, Yb and the actinides in our tests, it told rightly whether a magnet has a net moment or is an antiferromagnet in 29 of 41, and gave moments to 30 of 43 that have no magnetic order. Its competing phases and elements may have used any of our builds. Put on one zero, their energies agreed within 0.13 meV per atom in nine of ten, but about one magnetic run in fifty ended in another state."}, "notes": ["The moments are spins alone, and a site's is that within a sphere whose radius is about 0.4 of its atom's shortest bond.", "A label such as Fe1 counts that element's sites, in the structure's order.", "The values with spin–orbit coupling rest on a further run, with no atom moved and the spins started along c. All the others leave it out. A small change in an actinide's spin doesn't show that the coupling matters little.", "Moments that are too large can reverse the polarisation's sign, as they do in iron.", "r²SCAN puts the magnetic metals Cr, Fe and Co too low in energy beside many of their compounds, so one that has been made can seem unstable, most of all where that element is among its competing phases.", "A partly filled 5f shell has several states in r²SCAN, and a calculation can end in one that is up to 0.1 eV per atom above the lowest, with another gap and another ranking of the magnetic orders. In our tests, r²SCAN's volumes for metals with moments on uranium ran from 4% too small to 7% too large.", "The moments on uranium are the spins alone, without the orbital moment, which opposes the spin and is usually as large or larger. The real moments on uranium, and their order, may be quite different, and in many such metals they vanish.", "In our tests r²SCAN made most magnetic metals' net moments too large, a few by over half. A weak moment can be several times too large, and even a large one may not be real.", "DFT can miss strong correlation in the 5f bands of uranium, so the real states at the Fermi level may be quite different."], "caution": "Some of these results are doubtful; see the notes after them.", "values": {"magnetic_order": "ferrimagnetic", "kind_of_order_is_decided_in_this_method": true, "net_moment_μB_per_formula_unit": 9.49, "magnetisation_T": 1.03, "site_moments_μB": {"U": -2.43, "Fe1": 2.69, "Fe2": 2.71, "Fe3": 2.65, "Fe4": 2.66, "Sn": -0.05}, "spin_polarisation_at_fermi_level_percent": -36, "with_spin_orbit": {"sizes_of_spin_moments_μB": {"U": 2.27, "Fe": 2.67}, "net_spin_moment_μB_per_formula_unit": 9.67}, "without_it_on_the_same_k_points": {"sizes_of_spin_moments_μB": {"U": 2.43, "Fe": 2.67}, "net_spin_moment_μB_per_formula_unit": 9.48}, "list_of_orders": [{"order": "the ground state's order (spins opposed in none of the Fe1–Fe2 pairs at 2.47 Å, none of the Fe2–Fe4 pairs at 2.47 Å, none of the Fe3–Fe4 pairs at 2.51 Å and all of the Fe3–U pairs at 2.88 Å)", "energy_meV_per_magnetic_atom": 0}, {"order": "spins opposed in half of the Fe1–Fe2 pairs at 2.47 Å, half of the Fe2–Fe4 pairs at 2.47 Å, none of the Fe3–Fe4 pairs at 2.51 Å and all of the Fe3–U pairs at 2.88 Å", "energy_meV_per_magnetic_atom": 86}, {"order": "spins opposed in none of the Fe1–Fe2 pairs at 2.47 Å, 1/4 of the Fe2–Fe4 pairs at 2.47 Å, 1/4 of the Fe3–Fe4 pairs at 2.51 Å and all of the Fe3–U pairs at 2.88 Å", "energy_meV_per_magnetic_atom": 88}, {"order": "spins opposed in all of the Fe1–Fe2 pairs at 2.47 Å, half of the Fe2–Fe4 pairs at 2.47 Å, none of the Fe3–Fe4 pairs at 2.51 Å and all of the Fe3–U pairs at 2.88 Å", "energy_meV_per_magnetic_atom": 136}]}, "structure": {"cell": {"a": 8.065, "b": 5.019, "c": 10.62}, "sites": [["U", "4c", 0.2532, 0.25, 0.06], ["Fe", "4c", 0.071, 0.25, 0.6108], ["Fe", "4c", 0.3143, 0.25, 0.7525], ["Fe", "4c", 0.4123, 0.25, 0.5194], ["Fe", "8d", 0.0634, 0.4999, 0.8153], ["Sn", "4c", 0.1401, 0.25, 0.3606]], "relaxed_in": "r²SCAN", "starting_structure": "a calculated one from the Materials Project"}, "ground_state": {"method": "r²SCAN", "program": "dft", "energy_above_hull_meV_per_atom": 55}, "notes_on_the_results": {"notes": ["By their coarse meshes of k-points, the list's energies can be several meV off.", "The polarisation is averaged over about 0.1 eV, and is negative since it favours the minority spin.", "Spins are parallel out to 2.60 Å, and opposed in all of the Fe3–U pairs at 2.88 Å and in none of the Fe3–Fe3 pairs at 2.91 Å.", "This is the lowest state found from 90 collinear starts. The list's distances and energies, per U or Fe atom, are from rougher runs with fewer k-points, on the structure relaxed from parallel spins. Some spins of a parallel start turned over by themselves, so there is no relaxed parallel state to compare with. The list leaves out further states, from +100 up."]}}